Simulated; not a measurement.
{"property": "hyperfine couplings of a paramagnetic defect, as ESR and ENDOR would see them", "host": "rutile SnO₂", "formula": "SnO2", "defect": "N on a site of O next to N on a site of O", "symbol": "N_O–N_O", "charge": 2, "spin_S": "1", "method": "Every coupling is calculated by DFT, and not measured, in the plane-wave PAW program VASP 6.6.1 (a patched build), with the tensors as in Szász, Hornos, Marsman and Gali (Phys. Rev. B 88, 075202). Each is under its method's name: the screened hybrid HSE06; DD-PBE0, an unscreened hybrid with a share of 1/ε∞ = 0.243 of exact exchange (with ε∞ from r²SCAN in our DFT code); the meta-GGA r²SCAN; or the GGA PBEsol. With less exact exchange a trapped carrier tends to spread further. The cell has 120 sites, on r²SCAN's lattice from our DFT code, with one mean-value k-point, a cutoff of 400 eV and the PAW files N, O and Sn_d_GW. The starting structure and the spin came from an earlier search over sites, shapes and spins, in r²SCAN and HSE06 in our DFT code. HSE06 relaxed it at that spin, aiming at forces under 0.05 eV/Å. Each method was then made self-consistent at that one structure and spin, from HSE06's orbitals. To show the one k-point's error, which is probably smaller in the hybrids, PBEsol was also run on a 2×2×2 Monkhorst–Pack mesh. The contact term includes VASP's perturbative term for the core's polarisation at N and O, which VASP finds with a GGA's potential in every method. It leaves out the frozen core's polarisation at Sn. The calculation is scalar-relativistic, with no spin–orbit coupling, and so has no g shift and no orbital term. It has no vibrations either. Nuclear spins, moments and abundances are from EasySpin's table, after Stone (IAEA INDC(NDS)-0658 and 0650).", "lab_check": "For nuclei other than transition-metal guests' own, the method passed its check against 73 measured couplings of 45 centres: HSE06's median error in a coupling's size was 7%, with 65 within 30%. DD-PBE0's was 7%, r²SCAN's 10% and PBEsol's 19%. HSE06's median error in 16 measured quadrupole couplings' sizes was 8%, and 58 of 71 centres had the point group of their source's model. Signs weren't checked, and many of the measured values were read from abstracts or from others' tables. Another 8 measured centres have no finished calculation.", "known_error": "In tests in HSE06 on a few centres, the largest coupling of the atom with the most spin changed by up to 7% in a cell twice as large (5 centres, in SiC, AlN, Si₃N₄ and HfO₂), by up to 3% with a higher cutoff and finer grids (9 centres), and by under 1% when relaxed further (10). In the first two of those tests, weaker couplings changed by up to 11% and 6%. All of those were at the Γ point. For five more centres in smaller cells of InGaZnO₄, In₂O₃ and ZnO, three of them at a mean-value point, the higher cutoff and finer grids changed none by over 4%. In narrower gaps the spin reaches further, and the errors are larger: for Se⁺ in Si, in PBEsol, 512 sites on a mesh changed the nearest Si's coupling by about 20%, and a weaker one by over a factor of two. Each PAW file was tested on a few small radicals or free ions, against all-electron X2C in PySCF in the same functional, with the coupling's operator by our own code. Each isotope below has VASP's error in a for the worst test with s-like spin, and for the worst with pure p or d spin, whose a comes from polarisation alone, where there was such a test. Those errors are percentages of the all-electron HSE06 value, and a positive one lies on the side away from zero. With p or d spin, much of r²SCAN's and PBEsol's difference from HSE06 in a is this error in the core's treatment, so b and the atoms' spins compare the functionals more fairly. The field gradients weren't tested in that way. Quadrupole couplings of B, Zn, Ga, Ge and In may be somewhat off.", "definitions": "Couplings are for H = S·A·I, with the state's whole spin S, and include the sign of the isotope's magnetic moment. The isotropic part a is the contact term. The axial part b is half of the dipolar principal value of largest size, so an axial tensor has a + 2b along its axis and a − b across it. At g = 2, 28.0 MHz splits a line by 1 mT. Vzz is the electric field gradient's principal value of largest size, and η is |Vxx − Vyy|/|Vzz|. In the methods other than HSE06, b and Vzz are from the principal values whose axes lie nearest to HSE06's. An atom's spin is the net spin, in electrons, of all the space that is nearer to it than to any other atom, so a vacancy's is shared among its neighbours. The parts by angular momentum are those within its PAW sphere, which misses much of a diffuse orbital and can take in some of a neighbour's. Places are in Å from the defect's middle. They and the axes are in the Cartesian frame of the primitive cell below. A small v is a vacancy.", "notes": ["Another state, with S = 0, was relaxed too, and in HSE06 lies 0.28 eV above this one."], "structure_in_HSE06": {"in_words": "One N lies 0.52 Å from a 3-fold site of O, with 1 N at 1.28 Å, 3 Sn at 2.24 to 2.41 Å and 4 O at 2.69 to 2.81 Å. One N lies between the sites, with 1 N at 1.28 Å, 2 Sn at 2.12 to 2.34 Å and 3 O at 2.61 to 2.70 Å. A 3-fold site of O is empty, 2.54 Å from the N and 1.27 Å from the N. Those two atoms are 1.28 Å apart.", "atoms_as_element_x_y_z_spin": ["N -1.00 0.13 0.77 0.76", "N 0.01 -0.08 0.01 0.88", "Sn -0.47 1.76 -0.92 0.03", "Sn 1.93 -1.03 0.94 0.03", "Sn -0.40 1.47 2.47 0.04", "Sn -2.88 -1.12 0.81 0.03", "Sn 2.04 -1.11 -2.53 0.00", "O 2.74 -1.80 -0.77 0.01", "O 0.51 -2.50 0.85 0.02", "O 0.40 2.42 0.80 0.03", "O 1.05 -0.02 2.50 0.04", "O -1.94 -1.98 -0.81 0.01", "O -1.35 0.55 -2.37 0.01", "O -1.92 -1.95 2.42 0.03", "O 3.27 0.50 0.79 0.01", "O 3.28 0.49 -2.36 0.00", "O 0.47 -2.37 -2.35 0.00"]}, "spin_on_all_atoms_by_element": {"HSE06": {"N": 1.64, "O": 0.23, "Sn": 0.13}, "DD-PBE0": {"N": 1.64, "O": 0.23, "Sn": 0.13}, "r²SCAN": {"N": 1.6, "O": 0.26, "Sn": 0.14}, "PBEsol": {"N": 1.5, "O": 0.33, "Sn": 0.17}, "PBEsol on the mesh": {"N": 1.5, "O": 0.34, "Sn": 0.17}}, "isotopes": {"¹⁴N": {"I": "1", "γ/2π_MHz/T": 3.078, "Q_barn": 0.02044, "natural_abundance_percent": 99.632, "tests_on_radicals": {"with s-like spin": {"all_electron_a_in_HSE06_MHz": 127, "VASP's_error_percent": {"HSE06": 2, "r²SCAN": 13, "PBEsol": 5}}, "with pure p spin": {"all_electron_a_in_HSE06_MHz": 26.2, "VASP's_error_percent": {"HSE06": 6, "r²SCAN": 67, "PBEsol": 22}}, "VASP's_error_in_b_in_HSE06_percent": 3}}, "¹¹⁹Sn": {"I": "1/2", "γ/2π_MHz/T": -15.966, "natural_abundance_percent": 8.59, "tests_on_radicals": {"with s-like spin": {"all_electron_a_in_HSE06_MHz": -4108, "VASP's_error_percent": {"HSE06": -2, "r²SCAN": -3, "PBEsol": 4}}, "with pure p spin": {"all_electron_a_in_HSE06_MHz": -1134, "VASP's_error_percent": {"HSE06": -9, "r²SCAN": -22, "PBEsol": 8}}, "VASP's_error_in_b_in_HSE06_percent": 0}}, "¹⁷O": {"I": "5/2", "γ/2π_MHz/T": -5.774, "Q_barn": -0.0256, "natural_abundance_percent": 0.038, "tests_on_radicals": {"with s-like spin": {"all_electron_a_in_HSE06_MHz": -275, "VASP's_error_percent": {"HSE06": 3, "r²SCAN": 15, "PBEsol": 6}}, "with pure p spin": {"all_electron_a_in_HSE06_MHz": -58.8, "VASP's_error_percent": {"HSE06": 5, "r²SCAN": 69, "PBEsol": 19}}, "VASP's_error_in_b_in_HSE06_percent": 2}}}, "about_the_shells": "No symmetry was imposed on the runs. The approximate point group has those of the crystal's operations that keep the nearby atoms within 0.07 Å (0.2 Å in a flexible network, if its bonds match), and the main spins and their couplings within 15%, in HSE06 or on a mesh if one was run. Spins and tensors are averaged over it, since the supercell and its k-point often have less symmetry than the defect. Where they split like nuclei by more than that, the group found is too low. A shell is the nuclei of one element that lie about as far from the defect's middle and whose principal values match within about 5% of the largest, by symmetry or by chance. Its values are their mean, and its place, neighbours and axis are those of one of them. Only the defect's own atoms, those with the most spin and the most strongly coupled are given, and none that lies nearly as close to the defect's image in the next cell. The values are for one frozen structure, whose spin can be gathered on fewer atoms than ESR finds. A real centre that hops or tunnels between like distortions shows their average, and one on another of the host's sites may differ.", "approximate_point_group": "C1", "shells": [{"nucleus": "¹⁴N", "count": 1, "role": "the defect's own and the one with the most spin in HSE06", "place_Å": "0.01 -0.08 0.01", "neighbours": "1 N at 1.28 Å and 2 Sn at 2.12 to 2.34 Å", "spin_on_each_atom": {"HSE06": 0.883, "DD-PBE0": 0.882, "r²SCAN": 0.866, "PBEsol": 0.8, "PBEsol on the mesh": 0.799}, "spin_in_its_sphere_in_HSE06": {"s": 0.022, "p": 0.577}, "isotropic_a_MHz": {"HSE06": 17.3, "DD-PBE0": 16.8, "r²SCAN": 28.7, "PBEsol": 11.6, "PBEsol on the mesh": 11.4}, "core's_part_of_a_in_HSE06_MHz": -23.3, "axial_b_MHz": {"HSE06": -12.0, "DD-PBE0": -12.0, "r²SCAN": -12.0, "PBEsol": -10.5, "PBEsol on the mesh": -10.5}, "principal_values_in_HSE06_MHz": [41.0, 17.7, -6.84], "quadrupole_coupling_eQVzz/h_MHz": {"HSE06": 0.7, "DD-PBE0": 0.71, "r²SCAN": 0.87, "PBEsol": 0.72, "PBEsol on the mesh": 0.7}, "η_in_HSE06": 0.92}, {"nucleus": "¹⁴N", "count": 1, "role": "the defect's own", "place_Å": "-1.00 0.13 0.77", "from_the_nearest_atom_with_the_most_spin_Å": 1.28, "neighbours": "1 N at 1.28 Å and 3 Sn at 2.24 to 2.41 Å", "spin_on_each_atom": {"HSE06": 0.755, "DD-PBE0": 0.755, "r²SCAN": 0.739, "PBEsol": 0.697, "PBEsol on the mesh": 0.697}, "spin_in_its_sphere_in_HSE06": {"s": 0.016, "p": 0.476}, "isotropic_a_MHz": {"HSE06": 10.4, "DD-PBE0": 10.1, "r²SCAN": 20.2, "PBEsol": 5.93, "PBEsol on the mesh": 5.85}, "core's_part_of_a_in_HSE06_MHz": -19.4, "axial_b_MHz": {"HSE06": 12.0, "DD-PBE0": 12.0, "r²SCAN": 11.9, "PBEsol": 10.2, "PBEsol on the mesh": 10.2}, "principal_values_in_HSE06_MHz": [34.4, -9.59, 6.4], "axis_of_b_in_HSE06": "-0.29 0.71 -0.64", "quadrupole_coupling_eQVzz/h_MHz": {"HSE06": 1.15, "DD-PBE0": 1.16, "r²SCAN": 1.29, "PBEsol": 1.04, "PBEsol on the mesh": 1.04}, "η_in_HSE06": 0.45}, {"nucleus": "¹¹⁹Sn", "count": 1, "place_Å": "-0.40 1.47 2.47", "from_the_nearest_atom_with_the_most_spin_Å": 2.93, "neighbours": "5 O at 2.01 to 2.08 Å and 1 N at 2.24 Å", "spin_on_each_atom": {"HSE06": 0.041, "DD-PBE0": 0.041, "r²SCAN": 0.042, "PBEsol": 0.048, "PBEsol on the mesh": 0.048}, "spin_in_its_sphere_in_HSE06": {"s": 0.02, "p": 0.021, "d": 0.017, "f": 0.003}, "isotropic_a_MHz": {"HSE06": -440, "DD-PBE0": -443, "r²SCAN": -517, "PBEsol": -625, "PBEsol on the mesh": -625}, "axial_b_MHz": {"HSE06": -26.3, "DD-PBE0": -26.4, "r²SCAN": -25.4, "PBEsol": -26.9, "PBEsol on the mesh": -26.9}, "principal_values_in_HSE06_MHz": [-492, -414, -413], "axis_of_b_in_HSE06": "0.39 0.57 0.73"}, {"nucleus": "¹¹⁹Sn", "count": 1, "place_Å": "-2.88 -1.12 0.81", "from_the_nearest_atom_with_the_most_spin_Å": 3.17, "neighbours": "5 O at 2.00 to 2.06 Å and 1 N at 2.26 Å", "spin_on_each_atom": {"HSE06": 0.028, "DD-PBE0": 0.028, "r²SCAN": 0.028, "PBEsol": 0.033, "PBEsol on the mesh": 0.034}, "spin_in_its_sphere_in_HSE06": {"s": 0.013, "p": 0.014, "d": 0.012, "f": 0.003}, "isotropic_a_MHz": {"HSE06": -280, "DD-PBE0": -282, "r²SCAN": -342, "PBEsol": -425, "PBEsol on the mesh": -436}, "axial_b_MHz": {"HSE06": -18.4, "DD-PBE0": -18.4, "r²SCAN": -17.4, "PBEsol": -18.6, "PBEsol on the mesh": -18.6}, "principal_values_in_HSE06_MHz": [-316, -262, -260], "axis_of_b_in_HSE06": "0.82 0.57 -0.06"}, {"nucleus": "¹¹⁹Sn", "count": 1, "place_Å": "1.93 -1.03 0.94", "from_the_nearest_atom_with_the_most_spin_Å": 2.34, "neighbours": "5 O at 2.01 to 2.06 Å and 1 N at 2.34 Å", "spin_on_each_atom": {"HSE06": 0.033, "DD-PBE0": 0.033, "r²SCAN": 0.034, "PBEsol": 0.04, "PBEsol on the mesh": 0.04}, "spin_in_its_sphere_in_HSE06": {"s": 0.011, "p": 0.016, "d": 0.014, "f": 0.003}, "isotropic_a_MHz": {"HSE06": -225, "DD-PBE0": -228, "r²SCAN": -289, "PBEsol": -418, "PBEsol on the mesh": -407}, "axial_b_MHz": {"HSE06": -21.2, "DD-PBE0": -21.3, "r²SCAN": -20.6, "PBEsol": -22.6, "PBEsol on the mesh": -22.5}, "principal_values_in_HSE06_MHz": [-267, -204, -203], "axis_of_b_in_HSE06": "0.71 -0.46 0.53"}, {"nucleus": "¹¹⁹Sn", "count": 1, "place_Å": "-0.48 1.76 -0.92", "from_the_nearest_atom_with_the_most_spin_Å": 2.12, "neighbours": "4 O at 1.94 to 2.08 Å and 2 N at 2.12 to 2.41 Å", "spin_on_each_atom": {"HSE06": 0.027, "DD-PBE0": 0.028, "r²SCAN": 0.028, "PBEsol": 0.037, "PBEsol on the mesh": 0.037}, "spin_in_its_sphere_in_HSE06": {"s": 0.005, "p": 0.007, "d": 0.025, "f": 0.007}, "isotropic_a_MHz": {"HSE06": -122, "DD-PBE0": -124, "r²SCAN": -166, "PBEsol": -288, "PBEsol on the mesh": -305}, "axial_b_MHz": {"HSE06": -24.8, "DD-PBE0": -24.8, "r²SCAN": -24.2, "PBEsol": -25.0, "PBEsol on the mesh": -25.0}, "principal_values_in_HSE06_MHz": [-171, -104, -89.7], "axis_of_b_in_HSE06": "-0.70 0.71 0.01"}, {"nucleus": "¹¹⁹Sn", "count": 1, "place_Å": "1.94 -0.98 4.06", "from_the_nearest_atom_with_the_most_spin_Å": 4.58, "neighbours": "6 O at 2.04 to 2.07 Å", "spin_on_each_atom": {"HSE06": 0.0, "DD-PBE0": 0.0, "r²SCAN": 0.0, "PBEsol": 0.0, "PBEsol on the mesh": 0.0}, "spin_in_its_sphere_in_HSE06": {"s": -0.001, "p": -0.001}, "isotropic_a_MHz": {"HSE06": 13.9, "DD-PBE0": 13.8, "r²SCAN": 15.7, "PBEsol": 12.8, "PBEsol on the mesh": 13.5}, "axial_b_MHz": {"HSE06": 0.48, "DD-PBE0": 0.47, "r²SCAN": 0.48, "PBEsol": 0.47, "PBEsol on the mesh": 0.46}, "principal_values_in_HSE06_MHz": [14.9, 13.7, 13.2], "axis_of_b_in_HSE06": "-0.28 0.78 -0.56"}, {"nucleus": "¹⁷O", "count": 1, "place_Å": "-1.92 -1.95 2.42", "from_the_nearest_atom_with_the_most_spin_Å": 3.61, "neighbours": "3 Sn at 2.06 Å", "spin_on_each_atom": {"HSE06": 0.031, "DD-PBE0": 0.031, "r²SCAN": 0.035, "PBEsol": 0.042, "PBEsol on the mesh": 0.042}, "spin_in_its_sphere_in_HSE06": {"s": 0.002, "p": 0.025}, "isotropic_a_MHz": {"HSE06": -6.48, "DD-PBE0": -6.46, "r²SCAN": -7.61, "PBEsol": -6.47, "PBEsol on the mesh": -7.04}, "core's_part_of_a_in_HSE06_MHz": 2.07, "axial_b_MHz": {"HSE06": -2.46, "DD-PBE0": -2.47, "r²SCAN": -2.79, "PBEsol": -3.06, "PBEsol on the mesh": -3.03}, "principal_values_in_HSE06_MHz": [-11.4, -4.28, -3.76], "axis_of_b_in_HSE06": "0.18 0.71 -0.68", "quadrupole_coupling_eQVzz/h_MHz": {"HSE06": 6.62, "DD-PBE0": 6.6, "r²SCAN": 6.3, "PBEsol": 6.39, "PBEsol on the mesh": 6.36}, "η_in_HSE06": 0.06}], "zero_field_splitting": {"about": "It's for H = D(Sz² − S(S+1)/3) + E(Sx² − Sy²), and has only the electrons' magnetic dipole interaction, in one spin-polarised determinant. That leaves out spin–orbit coupling, which matters beside heavier atoms, or where two spins share one atom or a diatomic. It isn't corrected for spin contamination, which can change it by tens of per cent. A D or an E under about 150 MHz can be wholly the supercell's, and where E is near D/3, D's sign means little. Unless symmetry makes it zero, a small E beside a large D is rough, and is given only as a bound. It missed its check against 8 measured centres in diamond, SiC and h-BN: HSE06's median error in D's size was 42%, with 6 too large, and PBEsol's was 23%.", "D_MHz": {"HSE06": 17432, "DD-PBE0": 17379, "r²SCAN": 17519, "PBEsol": 13817}, "axis_in_HSE06": "0.82 -0.11 -0.56"}, "agreement_between_methods": {"about": "Each is against HSE06. The overlap is 1 − Σ|s − s′|/Σ(|s| + |s′|) over all atoms, and is 1 where their spins are the same. The counts and the mean are over the shells above that have a principal value of 5 MHz or more in HSE06, and the mean is of the changes' sizes, in the principal value whose axis lies nearest to that of HSE06's largest. DD-PBE0 has nearly HSE06's share of exact exchange in this host, so their agreement is little test.", "DD-PBE0": {"overlap_of_the_atoms'_spins": 1.0, "shells_with_the_same_sign_of_a": "8 of 8", "same_strongest_shell": true, "mean_change_in_the_largest_principal_value_percent": 1}, "r²SCAN": {"overlap_of_the_atoms'_spins": 0.98, "shells_with_the_same_sign_of_a": "8 of 8", "same_strongest_shell": true, "mean_change_in_the_largest_principal_value_percent": 21}, "PBEsol": {"overlap_of_the_atoms'_spins": 0.93, "shells_with_the_same_sign_of_a": "8 of 8", "same_strongest_shell": true, "mean_change_in_the_largest_principal_value_percent": 40}}, "host_crystal": {"space_group": "P4_2/mnm", "primitive_cell_Å": ["0.0000 0.0000 3.2007", "4.7596 0.0000 0.0000", "0.0000 4.7596 0.0000"], "supercell_matrix": [[-2, 2, -1], [2, -1, -2], [-2, -2, 1]], "nearest_image_Å": 12.4}, "run_times": ["a rough start in PBEsol or PBEsol+U, an HSE06 relaxation, and the couplings in HSE06 and then in the three other methods, and in PBEsol on a mesh, in VASP (120 atoms): 13,870 s on 16 vCPUs (AMD EPYC).", "a rough start in PBEsol or PBEsol+U and an HSE06 relaxation of the other state, in VASP (120 atoms): 7,328 s on 16 vCPUs (AMD EPYC)."]}